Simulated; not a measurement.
{"formula": "MnSc3O7", "space_group": "P2_1", "property": "magnetic ground state among collinear orders", "method": {"name": "r²SCAN+U (U = 1.7 eV on Mn)", "program": "dft", "known_error": "On oxides and halides with a U in our tests, it told rightly whether a magnet has a net moment or is an antiferromagnet in 158 of 184, missed measured ordered moments by 0.3 μB on average, and gave an order to 10 of 11 that really have none. Its competing phases and elements may have used any of our builds. Put on one zero, their energies agreed within 0.13 meV per atom in nine of ten, but about one magnetic run in fifty ended in another state."}, "notes": ["The moments are spins alone, and a site's is that within a sphere whose radius is about 0.4 of its atom's shortest bond.", "A label such as O7 counts that element's sites, in the structure's order.", "In our tests on oxides, the gap in r²SCAN with a U missed measured ones by 0.5 eV on average, and was about as often too wide as too narrow."], "caution": "Some of these results are doubtful; see the notes after them.", "structure": {"cell": {"a": 5.952, "b": 6.881, "c": 6.101, "beta": 110.21}, "sites": [["Mn", "2a", 0.0017, 0, 0.4949], ["Sc", "2a", 0.0029, 0.2623, 0.9621], ["Sc", "2a", 0.4576, 0.7422, 0.5143], ["Sc", "2a", 0.4694, 0.0131, 0.9521], ["O", "2a", 0.0751, 0.7507, 0.4231], ["O", "2a", 0.0813, 0.9719, 0.8251], ["O", "2a", 0.0973, 0.542, 0.8365], ["O", "2a", 0.3127, 0.4504, 0.5408], ["O", "2a", 0.3323, 0.0326, 0.5782], ["O", "2a", 0.3745, 0.2487, 0.1307], ["O", "2a", 0.3832, 0.7866, 0.1568]], "relaxed_in": "r²SCAN+U (U = 1.7 eV on Mn)", "starting_structure": "a calculated one from the Alexandria database"}, "values": {"magnetic_order": "antiferromagnetic", "kind_of_order_is_decided_in_this_method": true, "net_moment_μB_per_formula_unit": 0.0, "site_moments_μB": {"Mn": [2.55, -2.55], "O7": [0.31, -0.31], "O4": [0.44, -0.44]}, "list_of_orders_from_another_structure_or_filling": [{"order": "spins opposed in all of the Mn–Mn pairs at 3.43 Å and none at 6.04 Å", "energy_meV_per_magnetic_atom": -27}, {"order": "spins opposed in all of the Mn–Mn pairs at 3.43 Å and all at 6.04 Å", "energy_meV_per_magnetic_atom": -26}, {"order": "the ground state's order (spins opposed in none of the Mn–Mn pairs at 3.43 Å and half at 6.04 Å)", "energy_meV_per_magnetic_atom": -13.8}, {"order": "spins opposed in half of the Mn–Mn pairs at 3.43 Å and none at 6.04 Å", "energy_meV_per_magnetic_atom": -5.2}, {"order": "parallel spins", "energy_meV_per_magnetic_atom": 0}]}, "ground_state": {"method": "r²SCAN+U", "program": "dft", "energy_above_hull_meV_per_atom": 97}, "notes_on_the_results": {"notes": ["By their coarse meshes of k-points, the list's energies can be several meV off.", "The runs in the list of orders had another structure, spin state or filling of the orbitals than the ground state, so their energies don't measure the coupling of its spins.", "The crystal's relaxation began in space group C222_1 with 22 atoms in the primitive cell, and didn't keep that symmetry.", "Spins are parallel out to 3.44 Å, and opposed in all of the Mn–Mn pairs at 5.95 Å and in none at 6.10 Å. The spins form alternating (100) layers, 5.6 Å apart.", "This is the lowest state found from 15 collinear starts. The list's distances and energies, per Mn, are from rougher runs with fewer k-points, on the structure to which parallel spins first relaxed. With the two compared states relaxed and with the full k-points, this state lies 59 meV per Mn below parallel spins. The order that is lowest in the list ends 29 meV per Mn above this one. The list leaves out further states, from −4.7 up. In the list, the state at 0 is a metal.", "This order ends lower than in the list, after a relaxation that strains the crystal by up to 1.8% and shifts atoms by up to 0.26 Å.", "Parallel spins gain 37 meV per Mn by a distortion that changes the crystal's symmetry, to which an opposed order led, and the comparison allows for that."]}}